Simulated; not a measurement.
{"formula": "CaGa2Al", "space_group": "Pnma", "property": "electric field gradients and quadrupole couplings", "method": {"name": "r²SCAN", "program": "dft", "known_error": "In our tests on 74 crystals, 83 quadrupole couplings of various elements lay typically 10% from the measured ones, and within 25% four times in five, though small ones can be far off."}, "notes": ["The gradients are for atoms at rest. Vzz is the tensor's principal value of largest size. A coupling is the size of eQVzz/h, for the isotope's tabulated quadrupole moment Q (Stone, IAEA, INDC(NDS)-0833, 2021). A site's number counts its element's sites in the structure's order."], "caution": "Some of these results are doubtful; see the notes after them.", "values": {"sites": {"Ca": {"Vzz_1e21_V_per_m2": -0.35, "asymmetry": 0.91, "isotope": "43Ca", "quadrupole_coupling_size_MHz": 0.344, "highest_NQR_line_MHz": 0.067}, "Ga1": {"Vzz_1e21_V_per_m2": 4.07, "asymmetry": 0.52, "isotope": "69Ga", "quadrupole_coupling_size_MHz": 16.8, "highest_NQR_line_MHz": 8.8}, "Ga2": {"Vzz_1e21_V_per_m2": -2.49, "asymmetry": 0.29, "isotope": "69Ga", "quadrupole_coupling_size_MHz": 10.3, "highest_NQR_line_MHz": 5.23}, "Al": {"Vzz_1e21_V_per_m2": 1.18, "asymmetry": 0.46, "Vzz_axis": "at 64° to its shortest bond (to Ga)", "isotope": "27Al", "quadrupole_coupling_size_MHz": 4.19, "highest_NQR_line_MHz": 1.21}}}, "structure": {"cell": {"a": 7.34, "b": 4.098, "c": 11.215}, "sites": [["Ca", "4c", 0.1315, 0.25, 0.1391], ["Ga", "4c", 0.0377, 0.25, 0.6602], ["Ga", "4c", 0.1886, 0.25, 0.8576], ["Al", "4c", 0.1414, 0.25, 0.4413]], "relaxed_in": "r²SCAN", "starting_structure": "a calculated one from the Alexandria database"}, "ground_state": {"method": "r²SCAN", "program": "dft", "energy_above_hull_meV_per_atom": 16, "magnetic_order": "none"}, "notes_on_the_results": {"notes": ["By Löwdin's projections, Al's p orbital along the axis of Vzz holds 0.69 electrons, and the two across it 0.69 each on average. These counts move charge from anions to cations, so they compare only between sites with like neighbours, and to about 0.03 electron. In our tests an imbalance of under 0.2 electron followed the gradient poorly.", "At Ca, Ga1 and Ga2, a coarser mesh of k-points may change the gradient by up to a quarter, or by 0.04 × 10²¹ V/m² where it is small.", "Where the asymmetry is near 1, Vzz's sign and axis say little."]}, "run_times": {"this_property": ["r²SCAN single point with electric field gradients, 2 runs (16 atoms): 13 s (270 k-points) and 23 s (528 k-points) on 16 vCPUs (AMD EPYC).", "r²SCAN single point (16 atoms, 270 k-points): 18 s on 16 vCPUs (AMD EPYC).", "Together these used 14 vCPU-minutes."]}}